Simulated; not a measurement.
{"formula": "Ga3AlN4", "space_group": "Pm", "property": "point defect", "of": {"defect": "O on N's site", "site": ["N", "1b", 0.8675, 0.5, 0.1642]}, "method": {"name": "HSE06 supercell at one k-point, with the atoms held where r²SCAN left them after a search in PBEsol, and corrected for its size", "program": "VASP 6.6.1, with our DFT code for the band gap and the permittivities, and pydefect 0.10.1 for the correction", "known_error": "Twenty donors' levels were 0.13 eV from measured ones on average, but the eight deeper than 0.1 eV were 0.3 off and the worst 1.2."}, "notes": ["Only the nearest neighbours are listed, so longer bonds may be left out.", "The remaining notes are on the crystal's structure and ground state.", "The gap in r²SCAN is typically 20 to 30% too narrow, by our tests."], "caution": "Some of these results are doubtful; see the notes after them.", "values": {"host_band_gap_eV": 3.72, "stable_charges": [1, 0], "transition_levels": [{"charges": "+1/0", "above_valence_band_eV": 3.68, "below_conduction_band_eV": 0.04, "kind": "shallow donor"}]}, "structure": {"cell": {"a": 5.139, "b": 3.163, "c": 5.477, "beta": 90.04}, "sites": [["Ga", "1a", 0, 0, 0], ["Ga", "1a", 0.4994, 0, 0.6653], ["Ga", "1b", 0.0001, 0.5, 0.4964], ["Al", "1b", 0.4987, 0.5, 0.1642], ["N", "1a", 0.3819, 0, 0.0055], ["N", "1a", 0.879, 0, 0.6653], ["N", "1b", 0.3798, 0.5, 0.4909], ["N", "1b", 0.8675, 0.5, 0.1642]], "relaxed_in": "r²SCAN", "starting_structure": "a calculated one from the Materials Project"}, "ground_state": {"method": "r²SCAN", "program": "our DFT code", "energy_above_hull_meV_per_atom": 4, "magnetic_order": "none"}, "notes_on_the_results": {"notes": ["Charges from +1 to −1 were calculated, in a supercell of 64 atoms whose images lie 9.8 Å apart. There, at one mean-value k-point, away from Γ, VASP relaxed eleven defect structures with PBEsol, and then, with r²SCAN, the best at each charge that the defect held. A relaxation stops, often at its first step in the second functional, once it is predicted to gain under 4 meV more in the first or 8 meV in the second, and that gain is counted. One that runs out of steps may have up to 50 meV left. The size correction (after Kumagai and Oba) uses a static permittivity of 9.0 to 10.1 by axis. Of three sites it is on the one that is lowest at a charge of +1, by 0.06 and 0.08 eV in PBEsol. Its other charges were started only there, and on another site its levels may differ. Of the four sites that N has, only three were calculated.", "VASP then ran HSE06 on two of the defect's structures and on the perfect cell, with the atoms held. Those are the states that were stable in r²SCAN or might become so, and the hybrid hasn't tested any other charge. The valence-band top is the perfect cell's highest level, moved by r²SCAN's step from its k-point to the true top, and the gap of 3.7 eV is HSE06's by our DFT code.", "As the Fermi level rises through the gap, the defect's charge goes from +1 to 0. (+1/0) is shallow: no deeper state of its electron was found, and a hydrogen-like model with a calculated band mass of 0.23 free-electron masses binds it by roughly 0.035 eV. No negative state was found to be stable in the gap.", "Counting from the valence-band top, the study from r²SCAN's energies, in the same gap, has (+1/0) shallow, about 0.035 eV from the conduction-band bottom by a hydrogen-like model.", "At a charge of +1, it has 1 Al at 1.91 Å and 3 Ga at 2.03 Å, where N had 1 Al at 1.90 Å and 3 Ga at 1.94 Å.", "A shallow level's depth isn't the hybrid's own, since the model takes its mass and permittivity from the study in r²SCAN. HSE06 often makes so wide a gap too narrow, by a few tenths of an eV or, in the widest, by over 2 eV, so levels may lie further from one edge or both than is given, and one just inside the true gap may be missed.", "The remaining notes are on the crystal's structure and ground state.", "An estimate puts this formula's other structure higher. It rests on a stored DFT result in our DFT code's r²SCAN."]}, "run_times": {"this_property": ["Our DFT code, r²SCAN single point (8 atoms, 90 k-points): 5 s on 4 vCPUs (AMD EPYC 9R45).", "Our DFT code, HSE06 single point with band energies (8 atoms, 108 k-points, bands at 1 k-point): 26 s on 16 vCPUs (Intel Xeon).", "Our DFT code, r²SCAN single point with band energies (8 atoms, 216 k-points, bands at 4 k-points): 6 s on 4 vCPUs (AMD EPYC 9R45).", "Our DFT code, r²SCAN DFPT Γ-point phonons, permittivity and Born charges with their ground state (8 atoms, 168 k-points, further k-points of its own for the field's response): 50 s on 4 vCPUs (Intel Xeon Platinum 8488C).", "pydefect, finite-size charge corrections, 14 runs: 2 to 3 s each on 4 vCPUs, summing to 30 s.", "Its runs, timed or not, include those on the perfect crystal, and the semilocal search for the defect's structures."]}}